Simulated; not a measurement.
{"formula": "Ag2HgSiTe2Se2", "space_group": "Fmm2", "property": "lattice thermal conductivity", "of": {"temperature_K": 300}, "method": {"name": "harmonic phonons by finite displacements in r²SCAN+rVV10", "program": "Our DFT code for the forces and phonopy 4.13 for the interpolation, with our own scripts for the force constants and sums", "known_error": "In our tests of r²SCAN, 11 of 136 crystals with a measured structure had an imaginary mode, and in 7 crystals whose lowest mode was at 20i to 73i cm⁻¹, VASP's lay within 9 cm⁻¹ of it."}, "notes": ["The values leave out spin–orbit coupling.", "The remaining notes are on the crystal's structure and ground state.", "r²SCAN+rVV10 puts Cu's and Ag's filled d levels too high, so such a compound's gap is typically 0.6 to 1.1 eV too narrow, and can close."], "caution": "Some of these results are doubtful; see the notes after them.", "structure": {"cell": {"a": 8.542, "b": 8.739, "c": 12.099}, "sites": [["Ag", "8b", 0.25, 0.25, 0], ["Hg", "4a", 0, 0, 0.2464], ["Si", "4a", 0, 0, 0.7229], ["Te", "8c", 0, 0.2215, 0.8571], ["Se", "8d", 0.2218, 0, 0.617]], "relaxed_in": "r²SCAN+rVV10", "starting_structure": "a calculated one from the Open Quantum Materials Database"}, "values": {"conductivity_W_per_m_K": null}, "ground_state": {"method": "r²SCAN+rVV10", "program": "our DFT code", "energy_above_hull_meV_per_atom": 77, "magnetic_order": "none"}, "notes_on_the_results": {"notes": ["No conductivity was calculated, since the Boltzmann equation needs every phonon to be real.", "With so small a gap the electrons are smeared by 0.15 eV, as a metal's are, which can put some of them across it.", "There are imaginary modes at 2 of the 5 wavevectors that were calculated. The lowest calculated mode is 16i cm⁻¹ at Γ. It has 56% of its kinetic energy on Hg, 23% on Ag and 15% on Te, and moves the atoms mostly along a. Hg moves furthest. So the crystal would probably distort at 0 K, unless zero-point motion prevents it. Heat can make such a structure stable, which harmonic phonons can't show."]}, "run_times": {"this_property": ["Our DFT code, r²SCAN+rVV10 single point, 101 runs: from 17 s (8 atoms, 480 k-points) to 2.4 min (16 atoms, 480 k-points) on 16 vCPUs (AMD EPYC), summing to 1.9 h.", "phonopy, phonon spectrum and thermal properties from given force constants (8 atoms): 1 s on 4 vCPUs (Intel Xeon).", "phonopy, phonon density of states from given force constants (8 atoms): 1 s on 4 vCPUs (Intel Xeon).", "Together these used 30 vCPU-hours."]}}